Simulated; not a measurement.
{"formula": "ZrTiMoO6", "space_group": "Pc", "property": "infrared spectrum", "method": {"name": "r²SCAN+U (U = 1.4 eV on Ti and 2.7 eV on Mo), from the harmonic vibrations at Γ and the Born charges, with those charges from Berry phases, and with the electronic permittivity in HSE06", "program": "dft", "known_error": "In our tests of r²SCAN on 200 measured infrared and Raman lines of 41 crystals, half of the frequencies were within 1.6% and nine in ten within 7%, soft ones worst, but no intensity was compared with a measurement; none of those tests was on a magnet."}, "notes": ["In our tests HSE06's electronic permittivity was 5% below the measured one in MnO, and 7 to 25% below PBEsol+U's in four oxides.", "By symmetry, the optical modes are 25A′ + 26A″, seen in both Raman and infrared spectra.", "Only a few kinds of bond are examined in naming a mode's motion, so it may also stretch others.", "The lines are at their harmonic, transverse frequencies. Stability away from Γ wasn't calculated. Intensities are areas, averaged over directions and for a mole of the formula as it's written. A relative one has the largest as 100. Brackets give the direction of the field that is absorbed. Only the main shares of the kinetic energy are given.", "The remaining notes are on the crystal's structure and ground state.", "The gap in r²SCAN+U may be too narrow, but a U on Mo or W can also open a gap in a crystal that is really a metal.", "r²SCAN+U can choose the wrong magnetic order, or give one to a crystal that really has none.", "With a U, an order of the d orbitals can distort a crystal far more than it really does."], "values": {"infrared_active_lines": 51, "strongest_line_cm-1": 243, "its_intensity_km_per_mol": 2406, "total_intensity_km_per_mol": 16280, "highest_polar_longitudinal_frequency_cm-1": 787, "lines": [{"frequency_cm-1": 85, "symmetry": "A′ (⊥ b)", "relative_intensity": 2, "raman_active": true, "kinetic_energy": "Zr 74%, Ti 17%"}, {"frequency_cm-1": 86, "symmetry": "A″ (∥ b)", "relative_intensity": 2, "raman_active": true, "kinetic_energy": "Zr 74%"}, {"frequency_cm-1": 112, "symmetry": "A″ (∥ b)", "relative_intensity": 0, "raman_active": true, "kinetic_energy": "Mo 44%, Ti 32%, Zr 19%"}, {"frequency_cm-1": 121, "symmetry": "A′ (⊥ b)", "relative_intensity": 8, "raman_active": true, "kinetic_energy": "Mo 55%, Ti 27%, O 17%"}, {"frequency_cm-1": 130, "symmetry": "A′ (⊥ b)", "relative_intensity": 0, "raman_active": true, "kinetic_energy": "O 91%"}, {"frequency_cm-1": 140, "symmetry": "A″ (∥ b)", "relative_intensity": 18, "raman_active": true, "kinetic_energy": "Mo 39%, Zr 26%, Ti 19%"}, {"frequency_cm-1": 192, "symmetry": "A″ (∥ b)", "relative_intensity": 28, "raman_active": true, "kinetic_energy": "O 83%"}, {"frequency_cm-1": 194, "symmetry": "A′ (⊥ b)", "relative_intensity": 73, "raman_active": true, "kinetic_energy": "O 51%, Zr 44%"}, {"frequency_cm-1": 205, "symmetry": "A″ (∥ b)", "relative_intensity": 18, "raman_active": true, "kinetic_energy": "O 53%, Zr 38%"}, {"frequency_cm-1": 217, "symmetry": "A″ (∥ b)", "relative_intensity": 1, "raman_active": true, "kinetic_energy": "O 93%"}, {"frequency_cm-1": 243, "symmetry": "A′ (⊥ b)", "relative_intensity": 100, "raman_active": true, "kinetic_energy": "Zr 37%, O 36%, Mo 20%"}, {"frequency_cm-1": 253, "symmetry": "A′ (⊥ b)", "relative_intensity": 51, "raman_active": true, "kinetic_energy": "O 64%, Mo 22%"}, {"frequency_cm-1": 261, "symmetry": "A″ (∥ b)", "relative_intensity": 36, "raman_active": true, "kinetic_energy": "O 63%, Mo 17%"}, {"frequency_cm-1": 262, "symmetry": "A′ (⊥ b)", "relative_intensity": 10, "raman_active": true, "kinetic_energy": "O 63%, Mo 22%"}, {"frequency_cm-1": 262, "symmetry": "A″ (∥ b)", "relative_intensity": 0, "raman_active": true, "kinetic_energy": "O 52%, Mo 29%"}, {"frequency_cm-1": 266, "symmetry": "A″ (∥ b)", "relative_intensity": 16, "raman_active": true, "kinetic_energy": "Mo 52%, O 28%, Zr 17%"}, {"frequency_cm-1": 282, "symmetry": "A′ (⊥ b)", "relative_intensity": 9, "raman_active": true, "kinetic_energy": "O 59%, Ti 17%"}, {"frequency_cm-1": 289, "symmetry": "A″ (∥ b)", "relative_intensity": 0, "raman_active": true, "kinetic_energy": "O 70%, Ti 18%"}, {"frequency_cm-1": 293, "symmetry": "A″ (∥ b)", "relative_intensity": 7, "raman_active": true, "kinetic_energy": "Ti 48%, O 39%"}, {"frequency_cm-1": 293, "symmetry": "A′ (⊥ b)", "relative_intensity": 30, "raman_active": true, "kinetic_energy": "Ti 56%, O 34%"}, {"frequency_cm-1": 315, "symmetry": "A′ (⊥ b)", "relative_intensity": 46, "raman_active": true, "kinetic_energy": "Ti 27%, O 27%, Mo 24%"}, {"frequency_cm-1": 324, "symmetry": "A′ (⊥ b)", "relative_intensity": 0, "raman_active": true, "kinetic_energy": "O 95%"}, {"frequency_cm-1": 325, "symmetry": "A″ (∥ b)", "relative_intensity": 0, "raman_active": true, "kinetic_energy": "Ti 59%, O 28%"}, {"frequency_cm-1": 336, "symmetry": "A″ (∥ b)", "relative_intensity": 4, "raman_active": true, "kinetic_energy": "Ti 44%, Mo 23%, Zr 18%"}, {"frequency_cm-1": 336, "symmetry": "A′ (⊥ b)", "relative_intensity": 12, "raman_active": true, "kinetic_energy": "Ti 42%, O 23%, Mo 18%"}, {"frequency_cm-1": 359, "symmetry": "A′ (⊥ b)", "relative_intensity": 9, "raman_active": true, "kinetic_energy": "Ti 44%, Mo 32%, O 20%"}, {"frequency_cm-1": 362, "symmetry": "A′ (⊥ b)", "relative_intensity": 2, "raman_active": true, "kinetic_energy": "O 96%"}, {"frequency_cm-1": 374, "symmetry": "A″ (∥ b)", "relative_intensity": 4, "raman_active": true, "kinetic_energy": "O 95%"}, {"frequency_cm-1": 381, "symmetry": "A′ (⊥ b)", "relative_intensity": 9, "raman_active": true, "kinetic_energy": "O 96%", "motion": "stretches Ti–O"}, {"frequency_cm-1": 399, "symmetry": "A″ (∥ b)", "relative_intensity": 8, "raman_active": true, "kinetic_energy": "O 98%"}, {"frequency_cm-1": 409, "symmetry": "A′ (⊥ b)", "relative_intensity": 5, "raman_active": true, "kinetic_energy": "O 95%"}, {"frequency_cm-1": 412, "symmetry": "A″ (∥ b)", "relative_intensity": 1, "raman_active": true, "kinetic_energy": "O 98%"}, {"frequency_cm-1": 425, "symmetry": "A″ (∥ b)", "relative_intensity": 0, "raman_active": true, "kinetic_energy": "O 93%"}, {"frequency_cm-1": 449, "symmetry": "A″ (∥ b)", "relative_intensity": 12, "raman_active": true, "kinetic_energy": "O 97%", "motion": "stretches Ti–O and Mo–O"}, {"frequency_cm-1": 451, "symmetry": "A′ (⊥ b)", "relative_intensity": 12, "raman_active": true, "kinetic_energy": "O 94%", "motion": "stretches Ti–O"}, {"frequency_cm-1": 464, "symmetry": "A′ (⊥ b)", "relative_intensity": 35, "raman_active": true, "kinetic_energy": "O 95%", "motion": "stretches Mo–O"}, {"frequency_cm-1": 465, "symmetry": "A″ (∥ b)", "relative_intensity": 30, "raman_active": true, "kinetic_energy": "O 95%"}, {"frequency_cm-1": 480, "symmetry": "A′ (⊥ b)", "relative_intensity": 4, "raman_active": true, "kinetic_energy": "O 95%"}, {"frequency_cm-1": 501, "symmetry": "A′ (⊥ b)", "relative_intensity": 4, "raman_active": true, "kinetic_energy": "O 99%"}, {"frequency_cm-1": 504, "symmetry": "A″ (∥ b)", "relative_intensity": 4, "raman_active": true, "kinetic_energy": "O 98%", "motion": "stretches Mo–O"}, {"frequency_cm-1": 511, "symmetry": "A″ (∥ b)", "relative_intensity": 30, "raman_active": true, "kinetic_energy": "O 92%"}, {"frequency_cm-1": 516, "symmetry": "A′ (⊥ b)", "relative_intensity": 25, "raman_active": true, "kinetic_energy": "O 91%"}, {"frequency_cm-1": 522, "symmetry": "A′ (⊥ b)", "relative_intensity": 1, "raman_active": true, "kinetic_energy": "O 98%", "motion": "stretches Mo–O"}, {"frequency_cm-1": 547, "symmetry": "A″ (∥ b)", "relative_intensity": 2, "raman_active": true, "kinetic_energy": "O 97%", "motion": "stretches Ti–O"}, {"frequency_cm-1": 590, "symmetry": "A′ (⊥ b)", "relative_intensity": 2, "raman_active": true, "kinetic_energy": "O 99%", "motion": "stretches Mo–O"}, {"frequency_cm-1": 590, "symmetry": "A″ (∥ b)", "relative_intensity": 0, "raman_active": true, "kinetic_energy": "O 96%", "motion": "stretches Mo–O"}, {"frequency_cm-1": 676, "symmetry": "A″ (∥ b)", "relative_intensity": 0, "raman_active": true, "kinetic_energy": "O 84%", "motion": "stretches Mo–O"}, {"frequency_cm-1": 695, "symmetry": "A″ (∥ b)", "relative_intensity": 0, "raman_active": true, "kinetic_energy": "O 78%, Ti 18%", "motion": "stretches Ti–O"}, {"frequency_cm-1": 714, "symmetry": "A′ (⊥ b)", "relative_intensity": 0, "raman_active": true, "kinetic_energy": "O 100%", "motion": "stretches Mo–O"}, {"frequency_cm-1": 731, "symmetry": "A′ (⊥ b)", "relative_intensity": 2, "raman_active": true, "kinetic_energy": "O 99%", "motion": "stretches Ti–O"}, {"frequency_cm-1": 784, "symmetry": "A″ (∥ b)", "relative_intensity": 0, "raman_active": true, "kinetic_energy": "O 99%"}]}, "structure": {"cell": {"a": 4.721, "b": 4.727, "c": 10.459, "beta": 116.15}, "sites": [["Zr", "2a", 0, 0.2488, 0], ["Ti", "2a", 0.3245, 0.2521, 0.3345], ["Mo", "2a", 0.6658, 0.2478, 0.6679], ["O", "2a", 0.0399, 0.0386, 0.8341], ["O", "2a", 0.3046, 0.4444, 0.4929], ["O", "2a", 0.3718, 0.0534, 0.1754], ["O", "2a", 0.6278, 0.4473, 0.8291], ["O", "2a", 0.6852, 0.069, 0.4979], ["O", "2a", 0.979, 0.447, 0.1764]], "relaxed_in": "r²SCAN+U (U = 1.4 eV on Ti and 2.7 eV on Mo)", "starting_structure": "a calculated one from the Alexandria database"}, "ground_state": {"method": "r²SCAN+U", "program": "dft", "energy_above_hull_meV_per_atom": 61, "magnetic_order": "ferromagnetic", "kind_of_order_is_decided_in_this_method": false}, "notes_on_the_results": {"notes": ["The Born charges, as means over directions and each element's atoms, are 6.17 for Zr, 6.23 for Ti, 5.43 for Mo and −2.97 for O. A line's dipole needn't follow from the mean Born charges, since their principal values run from 3.63 to 6.46 for Mo and from −4.75 to −1.19 for O.", "The remaining notes are on the crystal's structure and ground state.", "The crystal's relaxation began in space group P4_2nm with 18 atoms in the primitive cell, and didn't keep that symmetry.", "The gap depends on the magnetic order: on the k-points of the final runs in r²SCAN+U, an order with opposed spins at +1.4 meV per Mo has a gap about 0.4 eV wider than the given order's."]}, "run_times": {"this_property": ["r²SCAN+U finite-difference Γ-point phonons with their ground state (18 atoms, 120 k-points, spin-polarised): 20 min on 16 vCPUs (Intel Xeon).", "r²SCAN+U single point with Berry-phase polarisation, 55 runs (18 atoms, 256 k-points, spin-polarised): 28 s to 2.5 min each on 16 vCPUs, summing to 72 min.", "HSE06 single point (18 atoms, 40 k-points, spin-polarised): 4.4 min on 16 vCPUs (Intel Xeon).", "HSE06 DFPT permittivity and Born charges with their ground state (18 atoms, 40 k-points, further k-points of its own for the field's response, spin-polarised): 11 min on 32 vCPUs (Intel Xeon).", "Together these used 31 vCPU-hours."]}}